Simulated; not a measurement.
{"formula": "FeTaSe4", "space_group": "P2/m", "property": "relaxed structure and formation energy", "method": {"name": "r²SCAN+rVV10", "program": "dft", "known_error": "On layered crystals in our tests, it missed measured formation enthalpies by 0.08 eV per atom and volumes by 1.9% on average. Its competing phases and elements may have used any of our builds. Put on one zero, their energies agreed within 0.13 meV per atom in nine of ten, but about one magnetic run in fifty ended in another state."}, "notes": ["A learned potential took the relaxation's first steps, and DFT finished it. No distortion of lower symmetry was looked for, except any that an order of spins or orbitals brings, so the crystal may be unstable against one.", "The values with spin–orbit coupling rest on a further run, with no atom moved and the spins started along c. All the others leave it out.", "The hull is built from a list of measured and predicted phases of these elements, in the same method. Most of those were relaxed by a learned potential and then loosely by DFT, which in a few left the potential's cell as it was.", "In our tests the cohesive energies of 22 transition metals missed by 0.4 eV per atom on average, and a compound carries its elements' errors in proportion.", "The states at the Fermi level are averaged over about 0.1 eV.", "A label such as Se1 counts that element's sites, in the structure's order.", "The formation energy is relative to ferromagnetic bcc Fe, bcc Ta and trigonal Se.", "Without a U, r²SCAN+rVV10 can turn an insulating sulfide or selenide with moments into a metal, as r²SCAN did GaV₄S₈ in our tests, though most such metals had no gap in HSE06 either.", "r²SCAN+rVV10 can give a metal moments that are too large, or that the real one lacks, and can choose the wrong order."], "caution": "Some of these results are doubtful; see the notes after them.", "structure": {"cell": {"a": 6.239, "b": 3.558, "c": 6.031, "beta": 90.39}, "sites": [["Fe", "1a", 0, 0, 0], ["Ta", "1e", 0.5, 0.5, 0], ["Se", "2m", 0.3355, 0, 0.7408], ["Se", "2n", 0.1646, 0.5, 0.2428]], "relaxed_in": "r²SCAN+rVV10", "before_relaxation": {"source": "a calculated one from the Alexandria database", "space_group": "P2/m", "cell": {"a": 5.836, "b": 3.455, "c": 6.92, "beta": 90.18}, "sites": [["Fe", "1a", 0, 0, 0], ["Ta", "1e", 0.5, 0.5, 0], ["Se", "2m", 0.3178, 0, 0.7661], ["Se", "2n", 0.1452, 0.5, 0.2178]]}}, "values": {"formation_energy_eV_per_atom": -0.589, "energy_above_hull_meV_per_atom": 58, "cohesive_energy_eV_per_atom": 4.6, "band_gap_eV": 0.0, "states_at_fermi_level_per_eV_per_atom": 0.23, "unenhanced_sommerfeld_coefficient_mJ_per_K2_per_mol_of_atoms": 0.54, "density_g_per_cm3": 6.86, "volume_Å3_per_atom": 22.31, "magnetic_order": "antiferromagnetic", "kind_of_order_is_decided_in_this_method": true, "net_moment_μB_per_formula_unit": 0.0, "formation_energy_with_spin_orbit_eV_per_atom": -0.59, "band_gap_with_spin_orbit_eV": 0.0, "states_at_fermi_level_with_spin_orbit_per_eV_per_atom": 0.22, "dimensions_of_bonding": 2, "is_polar": false, "nearest_neighbours_Å": {"Fe–Se": 2.52, "Ta–Se": 2.56}, "neighbours": {"Fe": "6 Se (4 at 2.52 and 2 at 2.62 Å) [FeSe₆ octahedron]", "Ta": "6 Se (2 at 2.56 and 4 at 2.58 Å) [TaSe₆ octahedron]", "Se1": "2 Ta at 2.58 Å and 1 Fe at 2.62 Å", "Se2": "2 Fe at 2.52 Å and 1 Ta at 2.56 Å"}, "shortest_distances_of_other_pairs_Å": {"Fe–Fe": 3.56, "Ta–Ta": 3.56, "Fe–Ta": 3.59}, "lowest_mixture_of_other_formulas": [{"formula": "TaSe3", "space_group": "P2_1/m", "share_of_atoms": 0.5, "formation_energy_eV_per_atom": -0.762, "structure_is_from": "the Materials Project"}, {"formula": "Fe4Se5", "space_group": "P4/n", "share_of_atoms": 0.375, "formation_energy_eV_per_atom": -0.396, "structure_is_from": "our own calculations"}, {"formula": "TaSe2", "space_group": "P6_3/mmc", "share_of_atoms": 0.125, "formation_energy_eV_per_atom": -0.938, "structure_is_from": "the Materials Project"}], "energy_above_that_mixture_meV_per_atom": 58}, "notes_on_the_results": {"notes": ["The crystal's relaxation moved far from the starting structure.", "Through its 6 Se, Fe shares edges with 2 Fe and 4 Ta. Through its 6 Se, Ta shares edges with 4 Fe and 2 Ta.", "The strongest bonds, judged by their lengths, form layers, and the shortest contact between those is Se–Se at 3.57 Å.", "Another structure of this formula, one built by analogy with a form of TaRuTe₄, in space group Pmn2_1, lies 39 meV per atom below the crystal. That structure has a formation energy of −0.627 eV per atom and 20.9 Å³ per atom, and is listed with 24 atoms in its primitive cell. On its own mesh of k-points, that structure's gap is zero in r²SCAN+rVV10 (a full calculation may find another magnetic order, and a gap that differs by about 1 eV).", "It has no gap, as the valence and conduction bands overlap, by at least 0.32 eV.", "With spin–orbit coupling it has no gap, as the valence and conduction bands overlap by at least 0.40 eV. Without it there is none, as they overlap by at least 0.32 eV. The two overlaps come from different k-points, so a change in them needn't all be the coupling's."]}, "run_times": {"relaxation_and_ground_state": ["The learned potential PET-OMat, first guess at the structure, which DFT may not use (6 atoms): 10 s on 4 vCPUs (Intel Xeon).", "r²SCAN+rVV10 single point, 2 runs (6 atoms): 15 s (350 k-points, light settings) and 39 s (60 k-points, spin-polarised) on 4 vCPUs (Intel Xeon).", "r²SCAN+rVV10 single point, 44 runs (spin-polarised, light settings): from 6 s (6 atoms, 350 k-points) to 56 s (24 atoms, 120 k-points) on 16 vCPUs, summing to 11 min.", "r²SCAN+rVV10 relaxation, 10 runs (spin-polarised): from 18 s (6 atoms, 280 k-points, 10 steps) to 53 s (6 atoms, 672 k-points, 7 steps) on 16 vCPUs, summing to 5.0 min.", "r²SCAN+rVV10 single point with band energies, 3 runs (12 atoms, 320 k-points, spin-polarised): from 15 s (bands at 10 k-points) to 79 s (bands at 216 k-points) on 16 vCPUs, summing to 2.2 min.", "r²SCAN+rVV10 single point with density of states (12 atoms, 64 k-points, 512-point k-mesh for the density of states, spin-polarised): 31 s on 16 vCPUs (Intel Xeon).", "r²SCAN+rVV10+SOC single point with density of states (12 atoms, 64 k-points, 512-point k-mesh for the density of states): 78 s on 16 vCPUs (AMD EPYC).", "r²SCAN+rVV10+SOC single point with band energies (12 atoms, 64 k-points, bands at 13 k-points): 37 s on 16 vCPUs (AMD EPYC).", "Together these used 5.6 vCPU-hours."]}}